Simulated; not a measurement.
{"formula": "MgTi4Ir5", "space_group": "P4/mmm", "property": "relaxed structure and formation energy", "method": {"name": "r²SCAN", "program": "our DFT code", "known_error": "On alloys and other crystals with few anions or none in our tests, it missed measured formation enthalpies by 0.05 eV per atom and volumes by 1.5% on average. Its competing phases and elements may have used any of our builds. Put on one zero, their energies agreed within 0.13 meV per atom in nine of ten, but about one magnetic run in fifty ended in another state."}, "notes": ["A learned potential took the relaxation's first steps, and DFT finished it. No distortion of lower symmetry was looked for, except any that an order of spins or orbitals brings, so the crystal may be unstable against one.", "The values with spin–orbit coupling rest on a further run, with no atom moved. All the others leave it out. In our tests on six compounds, our DFT code and VASP differed by 0.01 eV per atom on average in the coupling's effect on the formation energy.", "The hull is built from a list of measured and predicted phases of these elements, in the same method. Most of those were relaxed by a learned potential and then loosely by DFT, which in a few left the potential's cell as it was.", "In our tests the cohesive energies of 22 transition metals missed by 0.4 eV per atom on average, and a compound carries its elements' errors in proportion.", "The states at the Fermi level are averaged over about 0.1 eV.", "A label such as Ti1 counts that element's sites, in the structure's order.", "The formation energy is relative to hcp Mg, ω-Ti (lower in r²SCAN than its usual form) and fcc Ir.", "Our list of phases has no other structure of this formula, so none was compared."], "structure": {"cell": {"a": 2.972, "c": 16.889}, "sites": [["Mg", "1a", 0, 0, 0], ["Ti", "2g", 0, 0, 0.1952], ["Ti", "2g", 0, 0, 0.3982], ["Ir", "1d", 0.5, 0.5, 0.5], ["Ir", "2h", 0.5, 0.5, 0.1064], ["Ir", "2h", 0.5, 0.5, 0.296]], "relaxed_in": "r²SCAN", "before_relaxation": {"source": "a calculated one from the Alexandria database", "space_group": "P4/mmm", "cell": {"a": 2.965, "c": 17.329}, "sites": [["Mg", "1a", 0, 0, 0], ["Ti", "2g", 0, 0, 0.1964], ["Ti", "2g", 0, 0, 0.3986], ["Ir", "1d", 0.5, 0.5, 0.5], ["Ir", "2h", 0.5, 0.5, 0.1078], ["Ir", "2h", 0.5, 0.5, 0.2976]]}}, "values": {"formation_energy_eV_per_atom": -0.887, "energy_above_hull_meV_per_atom": 31, "cohesive_energy_eV_per_atom": 6.49, "band_gap_eV": 0.0, "states_at_fermi_level_per_eV_per_atom": 0.58, "unenhanced_sommerfeld_coefficient_mJ_per_K2_per_mol_of_atoms": 1.37, "density_g_per_cm3": 13.1, "volume_Å3_per_atom": 14.92, "magnetic_order": "none", "formation_energy_with_spin_orbit_eV_per_atom": -0.876, "band_gap_with_spin_orbit_eV": 0.0, "states_at_fermi_level_with_spin_orbit_per_eV_per_atom": 0.59, "dimensions_of_bonding": 3, "is_polar": false, "nearest_neighbours_Å": {"Ti–Ir": 2.58, "Mg–Ir": 2.76}, "neighbours": {"Mg": "8 Ir at 2.76 Å and 4 Mg at 2.97 Å", "Ti1": "8 Ir (4 at 2.58 and 4 at 2.70 Å), 5 Ti (4 at 2.97 and 1 at 3.43 Å) and 1 Mg at 3.30 Å", "Ti2": "8 Ir (4 at 2.71 and 4 at 2.72 Å) and 6 Ti (4 at 2.97, 1 at 3.43 and 1 at 3.44 Å)", "Ir1": "8 Ti at 2.71 Å and 4 Ir at 2.97 Å [cuboctahedron]", "Ir2": "4 Ti at 2.58 Å, 4 Mg at 2.76 Å and 4 Ir at 2.97 Å", "Ir3": "8 Ti (4 at 2.70 and 4 at 2.72 Å) and 4 Ir at 2.97 Å"}, "lowest_mixture_of_other_formulas": [{"formula": "TiIr", "space_group": "Cmmm", "share_of_atoms": 0.6, "formation_energy_eV_per_atom": -0.957, "structure_is_from": "OQMD"}, {"formula": "MgTiIr2", "space_group": "Fm-3m", "share_of_atoms": 0.4, "formation_energy_eV_per_atom": -0.861, "structure_is_from": "the Materials Project"}], "energy_above_that_mixture_meV_per_atom": 31}, "notes_on_the_results": {"notes": ["No lower state came from starting with parallel or opposed spins."]}, "run_times": {"relaxation_and_ground_state": ["The learned potential PET-MAD, first guess at the structure, which DFT may not use (10 atoms): 15 s on 4 vCPUs (AMD EPYC).", "Our DFT code, r²SCAN single point, 7 runs (10 atoms): from 10 s (288 k-points, light settings) to 30 s (288 k-points, spin-polarised, light settings) on 4 vCPUs (AMD EPYC), summing to 2.1 min.", "Our DFT code, r²SCAN single point, 4 runs (20 atoms, 144 k-points, spin-polarised, light settings): 11 to 18 s each on 16 vCPUs (AMD EPYC), summing to 58 s.", "Our DFT code, r²SCAN relaxation (10 atoms, 324 k-points, 6 steps): 10 s on 16 vCPUs (AMD EPYC).", "Our DFT code, r²SCAN single point with band energies (10 atoms, 507 k-points, bands at 169 k-points): 9 s on 16 vCPUs (AMD EPYC).", "Our DFT code, r²SCAN single point with density of states (10 atoms, 162 k-points, 1,296-point k-mesh for the density of states): 21 s on 4 vCPUs (AMD EPYC).", "Our DFT code, r²SCAN+SOC single point with density of states (10 atoms, 162 k-points, 1,296-point k-mesh for the density of states): 30 s on 16 vCPUs (AMD EPYC).", "Together these used 39 vCPU-minutes."]}}